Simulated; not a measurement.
{"formula": "PbLuF5", "space_group": "C2/c", "property": "effective masses", "method": {"name": "r²SCAN without spin–orbit coupling or phonons, as the bare bands' conductivity masses, averaged over each edge's carriers at 300 K", "program": "The DFT code and BoltzTraP2 26.3.1"}, "notes": ["A carrier's mass is the harmonic mean over directions.", "The distance to the next band is the least at one k-point, among the states within 0.1 eV of the edge.", "Spin–orbit coupling on its heavy atoms can change the masses markedly.", "r²SCAN puts lutetium's filled 4f level too high, so it may form the valence top here or mix into it, where a real crystal's doesn't.", "Coordinates of k are in the reciprocal axes of the conventional cell.", "The remaining notes are on the crystal's structure and ground state.", "Without spin–orbit coupling, the gap in r²SCAN of a halide of Tl or Pb is typically about 10% too narrow.", "With spin–orbit coupling a gap in r²SCAN is usually too narrow, so it needn't be nearer the real one than the gap without."], "caution": "Some of these results are doubtful; see the notes after them.", "structure": {"cell": {"a": 4.274, "b": 15.666, "c": 5.698, "beta": 93.03}, "sites": [["Pb", "4e", 0, 0.1748, 0.25], ["Lu", "4e", 0, 0.4254, 0.25], ["F", "4e", 0, 0.8801, 0.25], ["F", "8f", 0.0097, 0.3128, 0.0072], ["F", "8f", 0.2304, 0.4641, 0.5967]], "relaxed_in": "r²SCAN", "starting_structure": "a calculated one, made by putting other elements into a structure from the Materials Project or the Crystallography Open Database and relaxing it with the learned potential PET-OMat"}, "values": {"electron_mass_mₑ": 0.78, "electron_masses_by_direction_mₑ": {"at 19° from c": 0.62, "at 19° from the normal to the bc plane": 0.8, "along b": 1.0}, "electron_density_of_states_mass_mₑ": 1.2, "effective_density_of_conduction_states_at_300_K_per_cm3": 3.4e+19, "conduction_bottom_at": "near k = (0.02, 1, 0.36)", "distance_to_the_next_conduction_band_eV": 0.16, "hole_mass_mₑ": 4.5, "hole_masses_by_direction_mₑ": {"at 13° from [10−1]": 3.2, "at 3° from [101]": 4.5, "along b": 8.2}, "hole_density_of_states_mass_mₑ": 6.3, "effective_density_of_valence_states_at_300_K_per_cm3": 4e+20, "valence_top_at": "near k = (0.42, 0.94, 0.44)", "distance_to_the_next_valence_band_eV": 0.01}, "ground_state": {"method": "r²SCAN", "program": "dft", "energy_above_hull_meV_per_atom": 12, "magnetic_order": "none"}, "notes_on_the_results": {"on_the_method": {"known_error": "We have no test on bands as narrow as its holes', whose masses depend strongly on the functional, and whose real carriers often hop as small polarons."}}, "run_times": {"this_property": ["r²SCAN single point with band energies, 5 runs (14 atoms, 48 k-points): from 6 s (bands at 94 k-points) to 15 s (bands at 320 k-points) on 16 vCPUs (AMD EPYC), summing to 56 s.", "r²SCAN single point with band energies (14 atoms, 48 k-points, bands at 2 k-points): 8 s on 4 vCPUs (AMD EPYC).", "BoltzTraP2, band interpolation and Boltzmann transport (14 atoms, 4 bands, 580 irreducible k-points): 7 s on 4 vCPUs (AMD EPYC).", "Together these used 16 vCPU-minutes."]}}